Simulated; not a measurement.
{"formula": "Ba2AlSi", "space_group": "Amm2", "property": "electric field gradients and quadrupole couplings", "method": {"name": "r²SCAN", "program": "dft", "known_error": "In our tests on 74 crystals, none a known magnet or with a U, 83 quadrupole couplings lay typically 10% from the measured ones, but small ones can be far off, and in four salts with nearly degenerate d orbitals Fe's Mössbauer splittings were mostly 1.6 to 3 times too large."}, "notes": ["The gradients are for atoms at rest. Vzz is the tensor's principal value of largest size. A coupling is the size of eQVzz/h, for the isotope's tabulated quadrupole moment Q (Stone, IAEA, INDC(NDS)-0833, 2021). A site's number counts its element's sites in the structure's order.", "The gradients are those of the magnetic state, whose order, uneven filling of the orbitals or slight distortion can give a site a gradient or an asymmetry that the structure's symmetry forbids. Where it makes a site's atoms differ, the largest is given. An NQR line leaves out the hyperfine field of that order, which would split it."], "caution": "Some of these results are doubtful; see the notes after them.", "values": {"sites": {"Ba1": {"Vzz_1e21_V_per_m2": -4.07, "asymmetry": 0.35, "isotope": "137Ba", "quadrupole_coupling_size_MHz": 23.2, "highest_NQR_line_MHz": 11.8}, "Ba2": {"Vzz_1e21_V_per_m2": 3.32, "asymmetry": 0.08, "isotope": "137Ba", "quadrupole_coupling_size_MHz": 19.0, "highest_NQR_line_MHz": 9.49}, "Al": {"Vzz_1e21_V_per_m2": 1.8, "asymmetry": 0.34, "Vzz_axis": "along b", "isotope": "27Al", "quadrupole_coupling_size_MHz": 6.4, "highest_NQR_line_MHz": 1.88}, "Si": {"Vzz_1e21_V_per_m2": -0.9, "asymmetry": 0.75}}}, "structure": {"cell": {"a": 4.329, "b": 5.08, "c": 12.651}, "sites": [["Ba", "2a", 0, 0, 0], ["Ba", "2b", 0.5, 0, 0.281], ["Al", "2a", 0, 0, 0.6924], ["Si", "2b", 0.5, 0, 0.5799]], "relaxed_in": "r²SCAN", "starting_structure": "a calculated one from the Alexandria database"}, "ground_state": {"method": "r²SCAN", "program": "dft", "energy_above_hull_meV_per_atom": 34, "magnetic_order": "ferromagnetic", "kind_of_order_is_decided_in_this_method": false}, "notes_on_the_results": {"notes": ["By Löwdin's projections, Al's p orbital along the axis of Vzz holds 0.68 electrons, and the two across it 0.75 each on average. These counts move charge from anions to cations, so they compare only between sites with like neighbours, and to about 0.03 electron. In our tests an imbalance of under 0.2 electron followed the gradient poorly.", "At Ba1, Ba2 and Si, a coarser mesh of k-points may change the gradient by up to a quarter, or by 0.04 × 10²¹ V/m² where it is small.", "The remaining notes are on the crystal's structure and ground state.", "The magnetic order is undecided, since no order with opposed spins was tried. DFT often gives a metal weak moments that the real one lacks, so this one's may not be real."]}, "run_times": {"this_property": ["r²SCAN single point with electric field gradients, 2 runs (4 atoms, spin-polarised): 66 s (2,816 k-points) and 2.2 min (7,290 k-points) on 16 vCPUs (AMD EPYC).", "r²SCAN single point (4 atoms, 1,536 k-points, spin-polarised): 34 s on 16 vCPUs (AMD EPYC).", "Together these used 62 vCPU-minutes."]}}